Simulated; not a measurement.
{"formula": "PrP3O9", "space_group": "C222_1", "property": "phonon spectrum", "method": {"name": "harmonic phonons by finite displacements in r²SCAN", "program": "Our DFT code for the forces and phonopy 4.13 for the interpolation, with our own scripts for the force constants and sums", "known_error": "In our tests of r²SCAN, 11 of 136 crystals with a measured structure had an imaginary mode, and in 7 crystals whose lowest mode was at 20i to 73i cm⁻¹, VASP's lay within 9 cm⁻¹ of it."}, "notes": ["The LO–TO splitting is from Born charges and ε∞ found by perturbation theory in our DFT code with r²SCAN.", "The optical frequencies at Γ are without the shift of the longitudinal modes.", "The zone's boundary is listed only where a wave doubles the cell.", "A negative frequency is an imaginary one.", "Wavevectors q are in the reciprocal axes of the conventional cell. After ≡ comes the shortest equivalent one.", "Our tests of these vibrations against measurement had no crystal with a partly filled 4f shell in the core.", "The remaining notes are on the crystal's structure and ground state.", "Pr is calculated as trivalent, with its 4f electrons held in the core, so their moment and levels are left out. Its PAW file is pslibrary's, regenerated with an added f projector that was set by agreement with VASP.", "Pr's filled 4f level can really lie above the anions' bands, and narrow the gap greatly.", "The gap in r²SCAN is usually too narrow, unless a real 4f level lies inside it."], "caution": "Some of these results are doubtful; see the notes after them.", "values": {"has_imaginary_modes": null, "highest_frequency_cm-1": 1368, "optical_frequencies_at_gamma_cm-1": [40, 42, 49, 60, 84, 89, 105, 108, 125, 125, 141, 151, 156, 163, 169, 198, 208, 221, 222, 223, 229, 241, 268, 274, 276, 287, 292, 320, 337, 340, 342, 352, 355, 362, 378, 402, 434, 450, 461, 462, 463, 466, 491, 496, 517, 526, 530, 555, 555, 557, 565, 676, 682, 707, 741, 764, 804, 939, 991, 998, 1048, 1050, 1074, 1089, 1106, 1131, 1146, 1157, 1165, 1174, 1201, 1266, 1273, 1276, 1280], "highest_longitudinal_frequency_at_gamma_cm-1": 1363, "frequencies_at_zone_boundary_cm-1": {"q = (1, 0, 0) ≡ (0, 1, 0)": [33, 67, 77, 83, 87, 89, 100, 100, 106, 111, 117, 127, 137, 152, 155, 172, 177, 177, 182, 188, 214, 218, 218, 226, 232, 259, 265, 273, 301, 306, 308, 320, 339, 340, 342, 358, 359, 381, 407, 425, 448, 463, 469, 473, 492, 494, 505, 526, 538, 552, 554, 558, 559, 569, 686, 688, 694, 743, 749, 798, 939, 985, 1028, 1063, 1075, 1075, 1087, 1103, 1129, 1147, 1150, 1165, 1175, 1193, 1257, 1263, 1318, 1368], "q = (0, 0, 1/2)": [37, 37, 40, 40, 63, 63, 66, 66, 108, 108, 127, 127, 129, 129, 161, 161, 172, 172, 202, 202, 227, 227, 229, 229, 250, 250, 270, 270, 298, 298, 329, 329, 344, 344, 351, 351, 372, 372, 415, 415, 458, 458, 475, 475, 484, 484, 501, 501, 536, 536, 554, 554, 575, 575, 680, 680, 715, 715, 793, 793, 967, 967, 1028, 1028, 1074, 1074, 1092, 1092, 1140, 1140, 1188, 1188, 1208, 1208, 1269, 1269, 1278, 1278], "q = (1/2, 1/2, 0)": [44, 56, 68, 75, 79, 81, 85, 90, 104, 106, 116, 130, 133, 133, 152, 152, 174, 180, 196, 203, 213, 222, 226, 228, 236, 261, 271, 278, 296, 299, 320, 331, 337, 339, 349, 355, 363, 382, 403, 429, 450, 463, 467, 468, 474, 495, 496, 521, 531, 543, 553, 562, 566, 568, 682, 686, 701, 741, 762, 800, 939, 991, 1015, 1050, 1063, 1078, 1083, 1128, 1133, 1146, 1152, 1167, 1174, 1198, 1271, 1272, 1302, 1343], "q = (1, 0, 1/2) ≡ (0, 1, 1/2)": [58, 58, 73, 73, 94, 94, 105, 105, 122, 122, 125, 125, 143, 143, 170, 170, 181, 181, 186, 186, 209, 209, 231, 231, 239, 239, 278, 278, 301, 301, 319, 319, 332, 332, 357, 357, 365, 365, 416, 416, 468, 468, 476, 476, 480, 480, 517, 517, 551, 551, 555, 555, 570, 570, 685, 685, 710, 710, 778, 778, 957, 957, 1045, 1045, 1078, 1078, 1089, 1089, 1139, 1139, 1171, 1171, 1184, 1184, 1260, 1260, 1339, 1339], "q = (1/2, 1/2, 1/2)": [60, 60, 74, 74, 80, 80, 96, 96, 112, 112, 122, 122, 143, 143, 150, 150, 178, 178, 195, 195, 220, 220, 234, 234, 247, 247, 274, 274, 298, 298, 324, 324, 338, 338, 356, 356, 367, 367, 414, 414, 463, 463, 475, 475, 481, 481, 507, 507, 542, 542, 558, 558, 571, 571, 684, 684, 714, 714, 785, 785, 959, 959, 1037, 1037, 1077, 1077, 1087, 1087, 1140, 1140, 1179, 1179, 1188, 1188, 1272, 1272, 1315, 1315]}, "dispersion_cm-1": {"(ζ, 0, 0)": {"ζ = 0": [0, 0, 0, 40, 42, 49, 59, 84, 89, 105, 108, 125, 126, 141, 151, 156, 163, 184, 198, 208, 221, 223, 229, 241, 252, 274, 276, 280, 287, 294, 320, 337, 340, 342, 352, 355, 362, 378, 402, 434, 450, 461, 462, 463, 471, 491, 500, 526, 530, 538, 555, 557, 565, 579, 678, 682, 707, 741, 764, 804, 939, 998, 1007, 1048, 1050, 1076, 1089, 1131, 1141, 1146, 1165, 1171, 1174, 1201, 1273, 1276, 1280, 1327], "ζ = 1/3": [-9, 30, 46, 61, 68, 72, 82, 84, 100, 107, 118, 129, 134, 136, 145, 156, 162, 174, 198, 211, 222, 223, 225, 234, 242, 268, 276, 277, 290, 298, 320, 332, 334, 348, 349, 353, 362, 380, 403, 431, 449, 462, 463, 471, 471, 494, 498, 524, 532, 537, 555, 558, 567, 574, 681, 684, 704, 741, 762, 802, 939, 1001, 1004, 1052, 1054, 1077, 1085, 1131, 1140, 1146, 1159, 1167, 1173, 1201, 1269, 1276, 1290, 1335], "ζ = 1/2*": [25, 46, 60, 61, 72, 83, 94, 99, 104, 114, 122, 130, 131, 141, 145, 157, 164, 171, 195, 212, 219, 222, 226, 230, 230, 261, 273, 280, 291, 302, 320, 325, 334, 346, 347, 351, 366, 381, 404, 428, 449, 464, 466, 472, 478, 495, 497, 523, 535, 538, 554, 561, 567, 572, 682, 687, 699, 741, 756, 800, 939, 996, 1011, 1056, 1057, 1077, 1083, 1132, 1136, 1146, 1153, 1167, 1172, 1198, 1266, 1272, 1303, 1341], "ζ = 1": [33, 67, 77, 83, 87, 89, 100, 100, 106, 111, 117, 127, 137, 152, 155, 172, 177, 177, 182, 188, 214, 218, 218, 226, 232, 259, 265, 273, 301, 306, 308, 320, 339, 340, 342, 358, 359, 381, 407, 425, 448, 463, 469, 473, 492, 494, 505, 526, 538, 552, 554, 558, 559, 569, 686, 688, 694, 743, 749, 798, 939, 985, 1028, 1063, 1075, 1075, 1087, 1103, 1129, 1147, 1150, 1165, 1175, 1193, 1257, 1263, 1318, 1368]}, "(0, ζ, 0)": {"ζ = 0": [0, 0, 0, 40, 42, 49, 59, 84, 89, 105, 108, 125, 125, 146, 151, 156, 163, 169, 198, 218, 221, 222, 229, 241, 247, 268, 274, 279, 287, 292, 320, 337, 340, 342, 352, 355, 363, 378, 402, 434, 450, 461, 463, 466, 491, 495, 496, 517, 526, 530, 555, 557, 565, 566, 676, 682, 707, 741, 764, 806, 939, 991, 1048, 1049, 1050, 1075, 1089, 1106, 1131, 1146, 1157, 1166, 1176, 1201, 1266, 1273, 1276, 1363], "ζ = 1/12*": [-7, 12, 17, 41, 45, 51, 60, 85, 89, 105, 108, 124, 126, 145, 153, 156, 163, 169, 198, 218, 220, 223, 229, 239, 248, 268, 273, 279, 288, 293, 320, 337, 338, 343, 352, 354, 363, 378, 402, 434, 450, 461, 463, 467, 491, 495, 496, 517, 526, 530, 555, 557, 565, 567, 677, 682, 706, 741, 763, 805, 939, 991, 1046, 1049, 1053, 1075, 1089, 1105, 1131, 1146, 1157, 1166, 1176, 1201, 1266, 1274, 1276, 1363], "ζ = 1/2*": [21, 54, 61, 63, 79, 86, 91, 95, 98, 109, 110, 118, 124, 136, 159, 160, 171, 174, 191, 202, 213, 216, 222, 228, 247, 266, 272, 273, 299, 300, 320, 321, 338, 348, 348, 352, 359, 380, 403, 430, 448, 460, 467, 468, 494, 495, 496, 526, 531, 541, 551, 558, 565, 568, 682, 683, 702, 742, 756, 802, 939, 987, 1034, 1057, 1068, 1077, 1093, 1095, 1132, 1146, 1151, 1165, 1175, 1198, 1261, 1270, 1298, 1366], "ζ = 1": [33, 67, 77, 83, 87, 89, 100, 100, 106, 111, 117, 127, 137, 152, 155, 172, 177, 177, 182, 188, 214, 218, 218, 226, 232, 259, 265, 273, 301, 306, 308, 320, 339, 340, 342, 358, 359, 381, 407, 425, 448, 463, 469, 473, 492, 494, 505, 526, 538, 552, 554, 558, 559, 569, 686, 688, 694, 743, 749, 798, 939, 985, 1028, 1063, 1075, 1075, 1087, 1103, 1129, 1147, 1150, 1165, 1175, 1193, 1257, 1263, 1318, 1368]}, "(0, 0, ζ)": {"ζ = 0": [0, 0, 0, 40, 43, 50, 59, 84, 92, 108, 111, 125, 131, 141, 151, 156, 163, 169, 199, 208, 222, 223, 229, 241, 248, 268, 274, 276, 287, 292, 320, 337, 342, 344, 352, 355, 362, 378, 402, 434, 461, 462, 463, 466, 470, 496, 500, 517, 526, 530, 555, 555, 557, 579, 676, 682, 707, 741, 778, 804, 960, 991, 998, 1050, 1066, 1075, 1089, 1106, 1133, 1157, 1165, 1174, 1201, 1219, 1266, 1275, 1276, 1280], "ζ = 1/4*": [21, 23, 43, 47, 48, 60, 64, 76, 89, 115, 118, 123, 130, 137, 156, 161, 164, 170, 200, 206, 220, 227, 229, 240, 245, 264, 269, 272, 292, 299, 322, 335, 343, 345, 350, 353, 366, 377, 405, 427, 458, 460, 468, 471, 475, 493, 499, 509, 533, 533, 554, 556, 564, 579, 678, 681, 708, 731, 784, 801, 962, 977, 1014, 1042, 1069, 1075, 1090, 1099, 1135, 1147, 1178, 1186, 1196, 1218, 1267, 1273, 1277, 1279], "ζ = 1/2": [37, 37, 40, 40, 63, 63, 66, 66, 108, 108, 127, 127, 129, 129, 161, 161, 172, 172, 202, 202, 227, 227, 229, 229, 250, 250, 270, 270, 298, 298, 329, 329, 344, 344, 351, 351, 372, 372, 415, 415, 458, 458, 475, 475, 484, 484, 501, 501, 536, 536, 554, 554, 575, 575, 680, 680, 715, 715, 793, 793, 967, 967, 1028, 1028, 1074, 1074, 1092, 1092, 1140, 1140, 1188, 1188, 1208, 1208, 1269, 1269, 1278, 1278]}}, "density_of_states": {"bin_width_cm-1": 100, "percent_of_modes": [10, 15, 13, 11, 11, 10, 3, 5, 0, 3, 7, 8, 3, 2], "percent_imaginary": "<0.1"}, "mean_frequency_cm-1": null, "zero_point_energy_meV_per_atom": null, "vibrational_entropy_J_per_K_mol_atoms": null, "isochoric_heat_capacity_J_per_K_mol_atoms": null}, "structure": {"cell": {"a": 8.601, "b": 11.269, "c": 7.361}, "sites": [["Pr", "4a", 0.1241, 0, 0], ["P", "4a", 0.7482, 0, 0], ["P", "8c", 0.009, 0.3259, 0.5475], ["O", "4b", 0, 0.6233, 0.25], ["O", "8c", 0.0213, 0.1968, 0.9583], ["O", "8c", 0.1387, 0.3914, 0.0421], ["O", "8c", 0.1527, 0.3731, 0.4631], ["O", "8c", 0.1539, 0.0196, 0.3333]], "relaxed_in": "r²SCAN", "starting_structure": "a measured one from the Crystallography Open Database"}, "ground_state": {"method": "r²SCAN", "program": "our DFT code", "energy_above_hull_meV_per_atom": 0, "magnetic_order_without_4f_moments": "none"}, "notes_on_the_results": {"notes": ["The force constants are from frozen waves at 6 distinct wavevectors, on a superlattice that is at least 14 Å across. One more wave was calculated, where the interpolation was imaginary.", "It isn't settled whether any mode is imaginary. The lowest calculated mode is 9i cm⁻¹ at q = (1/3, 0, 0). That mode's stiffness is within the calculation's noise of zero. It has 71% of its kinetic energy on O, 17% on P and 12% on Pr. O moves furthest.", "The sums over the modes don't count as values, since they need every mode to be real, which is in doubt. With every imaginary mode taken as a real one of the same size, the sums over the zone give a mean frequency of 520 cm⁻¹, a zero-point energy of 96.7 meV per atom, and at 298 K an entropy of 17.2 and a heat capacity of 15.8 J/(K·mol of atoms). The lowest gap in the spectrum runs from 281 to 287 cm⁻¹.", "The dispersion's lines are in the reciprocal axes of the conventional cell, and run from Γ up to the wave that doubles the primitive cell. A point with * is interpolated, which is least sure for the lowest branches, and can make a real mode imaginary. At ζ = 0 the longitudinal modes have their shift for that direction. Here the interpolation may well make the lowest modes too soft.", "The remaining notes are on the crystal's structure and ground state.", "Learned potentials relaxed some other structures of this formula and put them higher, and DFT didn't calculate them, so one may still be lower."]}, "run_times": {"this_property": ["Our DFT code, r²SCAN single point, 44 runs (26 atoms): from 21 s to 34 s (both of those: 32 k-points) on 4 vCPUs (AMD EPYC), summing to 20 min.", "Our DFT code, r²SCAN single point, 160 runs: from 14 s (52 atoms, 16 k-points) to 66 s (156 atoms, 6 k-points) on 16 vCPUs (AMD EPYC), summing to 62 min.", "Our DFT code, r²SCAN DFPT permittivity and Born charges with their ground state (26 atoms, 36 k-points, 48-point k-mesh for the field's response in a reduced basis): 3.3 min on 16 vCPUs (AMD EPYC).", "phonopy, phonon spectrum and thermal properties from given force constants (26 atoms): 12 s on 4 vCPUs (Intel Xeon).", "phonopy, phonon density of states from given force constants (26 atoms): 2 s on 4 vCPUs (Intel Xeon).", "phonopy, phonon dispersion from given force constants (26 atoms): 2 s on 4 vCPUs (Intel Xeon).", "Together these used 19 vCPU-hours."]}}